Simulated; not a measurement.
{"formula": "CrB2", "space_group": "R-3m", "property": "relaxed structure and formation energy", "method": {"name": "r²SCAN", "program": "dft", "known_error": "On magnetic metals in our tests, it missed measured formation enthalpies by 0.08 eV per atom and volumes by 2% on average. Its competing phases and elements may have used any of our builds. Put on one zero, their energies agreed within 0.13 meV per atom in nine of ten, but about one magnetic run in fifty ended in another state."}, "notes": ["A learned potential took the relaxation's first steps, and DFT finished it. No distortion of lower symmetry was looked for, except any that an order of spins or orbitals brings, so the crystal may be unstable against one.", "The hull is built from a list of measured and predicted phases of these elements, in the same method. Most of those were relaxed by a learned potential and then loosely by DFT, which in a few left the potential's cell as it was.", "In our tests the cohesive energies of 22 transition metals missed by 0.4 eV per atom on average, and a compound carries its elements' errors in proportion.", "The states at the Fermi level are averaged over about 0.1 eV.", "A label such as B1 counts that element's sites, in the structure's order.", "r²SCAN puts the magnetic metals Cr, Fe and Co too low in energy beside many of their compounds, so one that has been made can seem unstable, most of all where that element is among its competing phases. In our tests, the formation energies of CoSb, Co₂P, Zr₂Co, HfCo₂, FeGe, FeSi and Cr₃Si lay about 0.1 to 0.2 eV per atom above measured ones, but those of Pt's alloys with Cr or Fe (CrPt₃, FePt, FePt₃ and Fe₃Pt) lay about as far below."], "caution": "Some of these results are doubtful; see the notes after them.", "values": {"formation_energy_eV_per_atom": -0.338, "energy_above_hull_meV_per_atom": 13, "cohesive_energy_eV_per_atom": 5.63, "band_gap_eV": 0.0, "states_at_fermi_level_per_eV_per_atom": 0.31, "unenhanced_sommerfeld_coefficient_mJ_per_K2_per_mol_of_atoms": 0.73, "density_g_per_cm3": 5.25, "volume_Å3_per_atom": 7.75, "magnetic_order": "antiferromagnetic", "kind_of_order_is_decided_in_this_method": false, "net_moment_μB_per_formula_unit": 0.0, "dimensions_of_bonding": 3, "is_polar": false, "nearest_neighbours_Å": {"B–B": 1.68, "Cr–B": 2.09}, "neighbours": {"Cr": "10 B at 2.09 to 2.22 Å and 7 Cr (1 at 2.83 and 6 at 2.90 Å)", "B1": "3 B at 1.79 Å and 4 Cr (1 at 2.09 and 3 at 2.22 Å)", "B2": "3 B at 1.68 Å and 6 Cr (3 at 2.19 and 3 at 2.20 Å)"}, "lowest_mixture_of_other_formulas": [{"formula": "CrB4", "space_group": "Pnnm", "share_of_atoms": 0.556, "formation_energy_eV_per_atom": -0.271, "structure_is_from": "the Materials Project"}, {"formula": "CrB", "space_group": "I4_1/amd", "share_of_atoms": 0.444, "formation_energy_eV_per_atom": -0.424, "structure_is_from": "the Materials Project"}], "energy_above_that_mixture_meV_per_atom": 1}, "measured": ["Measured on CrB2 (P6/mmm): Sommerfeld coefficient 4.53 mJ/(K²·mol of atoms).", "Measured on CrB2 (P6/mmm): band gap 0 eV (a metal, no gap).", "Measured on CrB2 (AlB2 type, P6/mmm): density 5.16 g/cm³ (X-ray density).", "Measured on CrB2 (P6/mmm): density 5.15 g/cm³.", "Measured on CrB2 (P6/mmm): density 5.2 g/cm³.", "Measured on CrB2 (P6/mmm): formation enthalpy -119.4 kJ/mol (298 K, solute-solvent drop calorimetry).", "Measured on CrB2 (P6/mmm): formation enthalpy -30 kcal/mol (298 K).", "Measured on CrB2 (P6/mmm): formation enthalpy -130 kJ/mol (298 K).", "Measured on CrB2 (P6/mmm): volume 7.82 Å³/atom (diffraction)."], "structure": {"cell": {"a": 2.905, "c": 19.1}, "sites": [["Cr", "6c", 0, 0, 0.074], ["B", "6c", 0, 0, 0.1832], ["B", "6c", 0, 0, 0.3331]], "relaxed_in": "r²SCAN", "before_relaxation": {"source": "a guess, made by putting other elements into another crystal's structure, and relaxing or resizing it with learned potentials", "space_group": "R-3m", "cell": {"a": 2.9, "c": 19.149}, "sites": [["Cr", "6c", 0, 0, 0.074], ["B", "6c", 0, 0, 0.1831], ["B", "6c", 0, 0, 0.3329]]}}, "notes_on_the_results": {"notes": ["The formation energy is relative to antiferromagnetic bcc Cr and α-rhombohedral B.", "The crystal lies 13 meV per atom above another structure of this formula, a measured one (COD 1510641) in space group P6/mmm. That structure has a formation energy of −0.351 eV per atom and 7.8 Å³ per atom, and is listed with 3 atoms in its primitive cell. On its own mesh of k-points, that structure's gap is zero in r²SCAN.", "The relaxed crystal is itself among the listed phases, one built by analogy with a form of MoB₂.", "The magnetic order is undecided, since the lowest states are too close to rank with confidence. DFT often gives a metal weak moments that the real one lacks, so this one's may not be real."]}, "run_times": {"relaxation_and_ground_state": ["The learned potential PET-OMat, first guess at the structure, which DFT may not use (6 atoms): 9 s on 4 vCPUs (AMD EPYC).", "r²SCAN single point, 14 runs: from 4 s (6 atoms, 722 k-points, light settings) to 13 s (12 atoms, 361 k-points, spin-polarised, light settings) on 4 vCPUs (AMD EPYC), summing to 1.9 min.", "r²SCAN single point, 9 runs (spin-polarised): from 4 s (12 atoms, 392 k-points, light settings) to 15 s (12 atoms, 1,080 k-points) on 16 vCPUs (AMD EPYC), summing to 78 s.", "r²SCAN relaxation (6 atoms, 1,024 k-points, 7 steps): 10 s on 4 vCPUs (AMD EPYC).", "r²SCAN relaxation, 3 runs (12 atoms, spin-polarised): from 16 s (384 k-points, 9 steps) to 29 s (1,350 k-points, 6 steps) on 16 vCPUs (AMD EPYC), summing to 63 s.", "r²SCAN single point with band energies (12 atoms, 1,350 k-points, bands at 628 k-points, spin-polarised): 27 s on 16 vCPUs (AMD EPYC).", "Together these used 54 vCPU-minutes."]}}